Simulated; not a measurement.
{"material": "amorphous Si₄₄Al₃₀Y₂₆ oxynitride with 23% N", "family": "silicate, aluminate and oxynitride glasses", "design": {"Al": 30, "Mg": 0, "Sr": 0, "La": 0, "Y": 26, "Sc": 0, "Ta": 0, "Ti": 0, "nitrogen": 23}, "nominal_atomic_percent": {"Si": 17.3, "Al": 11.8, "Y": 10.23, "O": 46.72, "N": 13.95}, "method": "A learned potential (a NEP fitted to r²SCAN) cooled 16 melts of about 399 atoms from 3761 K at 7 K/ps in LAMMPS. Anions were kept from pairing in the melts, and any percentage of N in the name is of the anions. The densities and neighbours are the potential's, at 300 K, over the 16 that stayed amorphous. The mean coordination counts the anions around a cation, which lie within 2.4 Å of Al, 2.1 Å of Si and 3 Å of Y, or 0.1 Å more for nitrogen. The neighbours are counted in the same way. The rest are means over small cells, which the potential quenched faster. r²SCAN in the DFT code relaxed the atoms without spin, in a cell whose volume the potential had set, and HSE06 was run on the result. A gap lies between a cell's highest filled and lowest empty levels at Γ, so tail and defect states count. The formation energy is from the elements' crystals and O₂ and N₂ molecules, with no correction. The quench is many orders of magnitude faster than any real melt's, and the glass has no hydrogen or pores, so a deposited film may be denser or lighter. This composition may crystallise, unmix or lose nitrogen when it is really melted.", "check_against_measurements": {"summary": "This method's density was compared with 56 measurements on bulk silicate, aluminate and oxynitride glasses, of which 23 were new after the potential's last refit. It was 4% low on average and 11% low at worst, in the only glass with Ta, and a change between two glasses was off by 3.7% (root mean square). Only one glass had Ti, and every one with nitrogen also had Mg, Sr, Sc, Y or La. The number density is the same quantity over the known mean mass, so it has the same errors. No deposited film was compared, and nor was any gap, formation energy or coordination number.", "properties": {"density": {"bar": "met", "least_change_taken_as_resolved": "8%"}, "number density": {"bar": "met", "least_change_taken_as_resolved": "8%"}}}, "density_g_per_cm3": {"mean": 3.477, "standard_error": 0.01}, "atoms_per_nm3": {"mean": 78.832, "standard_error": 0.222}, "mean_coordination": {"mean": 4.736, "standard_error": 0.01}, "formation_energy_ev_per_atom": {"mean": -2.747, "standard_error": 0.011}, "r2scan_gap_ev": {"mean": 3.668, "standard_error": 0.078}, "hse06_gap_ev": {"mean": 4.57, "standard_error": 0.082}, "each_glass_density_g_per_cm3": [3.451, 3.554, 3.473, 3.423, 3.447, 3.505, 3.49, 3.471, 3.464, 3.425, 3.539, 3.455, 3.467, 3.557, 3.449, 3.465], "neighbours": {"Al": {"O": {"number": 3.251, "distance_angstrom": 1.812}, "N": {"number": 0.965, "distance_angstrom": 1.885}}, "Si": {"O": {"number": 2.507, "distance_angstrom": 1.651}, "N": {"number": 1.495, "distance_angstrom": 1.718}}, "Y": {"O": {"number": 5.534, "distance_angstrom": 2.384}, "N": {"number": 1.044, "distance_angstrom": 2.496}}}, "small_cells": {"asked": 6, "relaxed": 6, "with_hse06": 6, "whose_relaxation_ended_early": 0, "with_crystalline_order": 0}, "run_times": ["a learned potential's quench at 7 K/ps in LAMMPS, 4 melts to a run, 4 runs (397 to 402 atoms): 3,436 to 3,475 s each on 4 vCPUs (AMD EPYC).", "a learned potential's quench of 6 small cells in LAMMPS (79 atoms): 518 s on 4 vCPUs (AMD EPYC).", "r²SCAN relaxation, 6 runs (79 to 81 atoms): 28 to 93 s each on 16 vCPUs (AMD EPYC, Intel Xeon).", "r²SCAN single point, 6 runs (79 to 81 atoms): 10 to 12 s each on 16 vCPUs (AMD EPYC, Intel Xeon).", "HSE06 single point, 6 runs (79 to 81 atoms): 19 to 25 s each on 16 vCPUs (AMD EPYC, Intel Xeon)."]}